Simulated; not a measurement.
{"formula": "Fe5Al4", "space_group": "I4/mmm", "property": "magnetic ground state among collinear orders", "method": {"name": "r²SCAN", "program": "dft", "known_error": "On metals of V to Ni other than oxides and halides in our tests, it told rightly whether a magnet has a net moment or is an antiferromagnet in 82 of 96, made strong magnets' net moments 14% too large on average, and gave moments to 13 of 22 that have no magnetic order. Its competing phases and elements may have used one too. Put on one zero, their energies agreed within 0.13 meV per atom in nine of ten, but about one magnetic run in fifty ended in another state."}, "notes": ["The moments are spins alone, and a site's is that within a sphere whose radius is about 0.4 of its atom's shortest bond.", "A label such as Fe1 counts that element's sites, in the structure's order.", "Moments that are too large can reverse the polarisation's sign, as they do in iron.", "r²SCAN puts the magnetic metals Cr, Fe and Co too low in energy beside many of their compounds, so one that has been made can seem unstable, most of all where that element is among its competing phases.", "In our tests r²SCAN made most magnetic metals' net moments too large, a few by over half. A weak moment can be several times too large, and even a large one may not be real."], "caution": "Some of these results are doubtful; see the notes after them.", "values": {"magnetic_order": "ferromagnetic", "kind_of_order_is_decided_in_this_method": true, "net_moment_μB_per_formula_unit": 12.44, "magnetisation_T": 1.25, "site_moments_μB": {"Fe1": 2.82, "Fe2": 2.59, "Al": -0.07}, "spin_polarisation_at_fermi_level_percent": -40, "list_of_orders": [{"order": "parallel spins", "energy_meV_per_magnetic_atom": 0}, {"order": "spins opposed in 1/4 of the Fe2–Fe2 pairs at 2.54 Å, 1/4 of the Fe1–Fe2 pairs at 2.61 Å and 1/4 of the Fe2–Fe2 pairs at 2.81 Å", "energy_meV_per_magnetic_atom": 131}, {"order": "spins opposed in none of the Fe2–Fe2 pairs at 2.54 Å, half of the Fe1–Fe2 pairs at 2.61 Å and all of the Fe2–Fe2 pairs at 2.81 Å", "energy_meV_per_magnetic_atom": 139}, {"order": "spins opposed in all of the Fe2–Fe2 pairs at 2.54 Å, none of the Fe1–Fe2 pairs at 2.61 Å and none of the Fe2–Fe2 pairs at 2.81 Å", "energy_meV_per_magnetic_atom": 196}]}, "structure": {"cell": {"a": 8.308, "c": 3.371}, "sites": [["Fe", "2a", 0, 0, 0], ["Fe", "8h", 0.3307, 0.3307, 0], ["Al", "8i", 0.3163, 0, 0]], "relaxed_in": "r²SCAN", "starting_structure": "a calculated one from the Alexandria database"}, "ground_state": {"method": "r²SCAN", "program": "dft", "energy_above_hull_meV_per_atom": 71}, "notes_on_the_results": {"notes": ["By their coarse meshes of k-points, the list's energies can be several meV off.", "The polarisation is averaged over about 0.1 eV, and is negative since it favours the minority spin.", "This is the lowest state found from 11 collinear starts. The list's distances and energies, per Fe, are from rougher runs with fewer k-points, on the structure relaxed from parallel spins. With the two compared states relaxed and with the full k-points, the best other state of this shape lies 119 meV per Fe higher. One opposed order ends in a cell of another shape, which differs from this one by a strain of up to 10%, and lies 109 meV per Fe above this state. That isn't a coupling of the spins. An order that turns over less often, as with two layers up and two down, lies closer to parallel spins, at +109 meV per Fe with the full k-points, but isn't counted as the best other state. The list leaves out further states, from +215 up."]}}